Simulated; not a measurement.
{"formula": "YRh3Si2", "space_group": "Imma", "property": "phonon spectrum", "method": {"name": "harmonic phonons by finite displacements in r²SCAN", "program": "The DFT code for the forces and phonopy 4.13 for the interpolation, with our own scripts for the force constants and sums", "known_error": "In our tests on crystals that r²SCAN makes metals without moments, the entropy at 298 K was typically 2% from the measured one and at worst 13% too low (13 crystals), the highest optical frequency at Γ, without any longitudinal shift, typically 4% and at worst 14% (14), and the zone's boundary wasn't tested."}, "notes": ["The force constants are from frozen waves at 5 distinct wavevectors, on a superlattice that is at least 11 Å across. The softest waves were calculated again with more k-points.", "The electrons are smeared by 0.15 eV, which weakens any anomaly that comes from the Fermi surface.", "The sums over the modes are given whether or not the crystal survives to each temperature, and leave out anharmonicity, thermal expansion and the electrons' part.", "The k-points can move a metal's low modes far: in our tests a denser mesh raised one by half in one metal, and made a large imaginary one real in another.", "An instability that the Fermi surface causes between the calculated wavevectors could be missed, as could a weak one to a uniform strain.", "The Debye temperature is that of a Debye spectrum with the same mean frequency, and can lie far from the usual one, which rests on the sound waves.", "The dispersion's lines are in the reciprocal axes of the conventional cell, and run from Γ up to the wave that doubles the primitive cell. A point with * is interpolated, which is least sure for the lowest branches, and can make a real mode imaginary.", "Wavevectors q are in the reciprocal axes of the conventional cell. After ≡ comes the shortest equivalent one."], "caution": "The crystal's structure or ground state is in some doubt; see the notes after the results.", "values": {"has_imaginary_modes": false, "highest_frequency_cm-1": 478, "optical_frequencies_at_gamma_cm-1": [36, 83, 95, 100, 103, 108, 124, 128, 130, 141, 142, 148, 158, 172, 182, 209, 215, 217, 218, 246, 247, 269, 283, 310, 340, 343, 343, 365, 397, 403, 409, 428, 437], "frequencies_at_zone_boundary_cm-1": {"q = (0, 1/2, 1/2)": [30, 63, 65, 75, 101, 101, 113, 125, 127, 127, 137, 147, 152, 152, 160, 164, 176, 177, 187, 208, 213, 225, 240, 252, 263, 274, 304, 328, 349, 352, 380, 389, 394, 406, 425, 447], "q = (0, 0, 1) ≡ (0, 1, 0)": [43, 52, 62, 74, 94, 97, 107, 110, 115, 122, 124, 134, 135, 138, 168, 172, 174, 191, 195, 219, 230, 232, 237, 254, 270, 290, 304, 327, 335, 351, 360, 388, 394, 406, 417, 478], "q = (1/2, 0, 1/2)": [67, 94, 95, 103, 109, 111, 120, 124, 125, 127, 127, 139, 147, 148, 150, 154, 165, 178, 190, 200, 219, 234, 243, 244, 262, 280, 303, 320, 352, 356, 368, 369, 412, 416, 431, 436], "q = (1/2, 1/2, 0)": [78, 78, 82, 82, 103, 103, 111, 111, 124, 124, 134, 134, 139, 139, 153, 153, 169, 169, 211, 211, 225, 225, 251, 251, 270, 270, 314, 314, 341, 341, 376, 376, 416, 416, 435, 435]}, "dispersion_cm-1": {"(ζ, 0, 0)": {"ζ = 0": [0, 0, 0, 36, 83, 95, 100, 103, 108, 125, 128, 130, 141, 142, 148, 158, 172, 182, 209, 215, 217, 218, 246, 247, 269, 283, 310, 340, 343, 343, 365, 397, 403, 409, 428, 437], "ζ = 1/2*": [62, 70, 77, 91, 101, 104, 110, 111, 123, 128, 133, 133, 139, 142, 153, 165, 166, 170, 202, 216, 224, 224, 245, 248, 273, 279, 311, 317, 335, 344, 375, 376, 416, 417, 429, 440], "ζ = 1": [43, 52, 62, 74, 94, 97, 107, 110, 115, 122, 124, 134, 135, 138, 168, 172, 174, 191, 195, 219, 230, 232, 237, 254, 270, 290, 304, 327, 335, 351, 360, 388, 394, 406, 417, 478]}, "(0, ζ, 0)": {"ζ = 0": [0, 0, 0, 36, 83, 95, 100, 103, 108, 125, 128, 130, 141, 142, 148, 158, 172, 182, 209, 215, 217, 218, 246, 247, 269, 283, 310, 340, 343, 343, 365, 397, 403, 409, 428, 437], "ζ = 1/2*": [33, 47, 50, 80, 90, 99, 101, 112, 113, 120, 122, 131, 132, 138, 140, 167, 172, 188, 203, 220, 225, 226, 241, 256, 269, 277, 307, 332, 337, 351, 363, 395, 395, 408, 418, 462], "ζ = 1": [43, 52, 62, 74, 94, 97, 107, 110, 115, 122, 124, 134, 135, 138, 168, 172, 174, 191, 195, 219, 230, 232, 237, 254, 270, 290, 304, 327, 335, 351, 360, 388, 394, 406, 417, 478]}, "(0, 0, ζ)": {"ζ = 0": [0, 0, 0, 36, 83, 95, 100, 103, 108, 125, 128, 130, 141, 142, 148, 158, 172, 182, 209, 215, 217, 218, 246, 247, 269, 283, 310, 340, 343, 343, 365, 397, 403, 409, 428, 437], "ζ = 1/2*": [41, 70, 78, 95, 101, 106, 110, 121, 122, 129, 130, 131, 136, 154, 162, 171, 173, 181, 181, 203, 220, 233, 238, 246, 266, 274, 306, 326, 350, 352, 380, 389, 395, 404, 426, 447], "ζ = 1": [43, 52, 62, 74, 94, 97, 107, 110, 115, 122, 124, 134, 135, 138, 168, 172, 174, 191, 195, 219, 230, 232, 237, 254, 270, 290, 304, 327, 335, 351, 360, 388, 394, 406, 417, 478]}}, "density_of_states": {"bin_width_cm-1": 25, "percent_of_modes": [0, 1, 4, 8, 11, 14, 9, 4, 6, 8, 5, 2, 5, 5, 5, 4, 6, 3, 1, 0]}, "mean_frequency_cm-1": 218, "mean_frequency_by_element_cm-1": {"Y": 123, "Rh": 170, "Si": 336}, "debye_temperature_of_the_mean_frequency_K": 418, "widest_gap_cm-1": 13, "branch_groups": [{"branches": 26, "range_cm-1": [0, 290], "kinetic_energy_percent": {"Rh": 65, "Y": 23, "Si": 12}}, {"branches": 10, "range_cm-1": [303, 478], "kinetic_energy_percent": {"Si": 89, "Rh": 11}}], "zero_point_energy_meV_per_atom": 40.5, "vibrational_free_energy_meV_per_atom": {"50 K": 40, "100 K": 37, "200 K": 22, "298 K": -3, "600 K": -122, "1000 K": -338}, "vibrational_entropy_J_per_K_mol_atoms": {"50 K": 2.5, "100 K": 8.8, "200 K": 20.4, "298 K": 28.9, "600 K": 45.3, "1000 K": 57.8}, "isochoric_heat_capacity_J_per_K_mol_atoms": {"50 K": 5.6, "100 K": 12.9, "200 K": 19.9, "298 K": 22.4, "600 K": 24.2, "1000 K": 24.7}, "isochoric_specific_heat_at_298_K_J_per_g_K": 0.296, "mean_on_site_force_constant_N_per_m": {"Y": 87, "Rh": 211, "Si": 200}, "rms_displacement_along_one_axis_at_298_K_Å": {"Y": 0.084, "Rh": 0.072, "Si": 0.073}, "rms_displacement_along_one_axis_at_0_K_Å": {"Y": 0.041, "Rh": 0.035, "Si": 0.046}, "rms_displacement_by_axis_at_298_K_Å": {"Y": {"a": 0.088, "b": 0.079, "c": 0.084}, "Rh": {"a": 0.082, "b": 0.065, "c": 0.067}, "Si": {"a": 0.058, "b": 0.091, "c": 0.066}}}, "structure": {"cell": {"a": 7.133, "b": 9.571, "c": 5.522}, "sites": [["Y", "4e", 0, 0.25, 0.7081], ["Rh", "4c", 0.25, 0.25, 0.25], ["Rh", "8f", 0.2848, 0, 0], ["Si", "8h", 0, 0.078, 0.1954]], "relaxed_in": "r²SCAN", "starting_structure": "a calculated one from the Materials Project"}, "ground_state": {"method": "r²SCAN", "program": "dft", "energy_above_hull_meV_per_atom": 0, "magnetic_order": "none"}, "notes_on_the_results": {"notes": ["The zone's boundary is listed only where a wave doubles the cell. The softest mode there has 75% of its kinetic energy on Rh and 21% on Si. Rh moves furthest.", "The remaining notes are on the crystal's structure and ground state.", "Learned potentials relaxed some other structures of this formula and put them higher, and DFT didn't calculate them, so one may still be lower."]}, "run_times": {"this_property": ["r²SCAN single point, 65 runs: from 12 s (12 atoms, 576 k-points) to 4.3 min (24 atoms, 576 k-points) on 16 vCPUs, summing to 83 min.", "phonopy, phonon spectrum and thermal properties from given force constants (12 atoms): 2 s on 4 vCPUs (AMD EPYC).", "phonopy, phonon density of states from given force constants (12 atoms): 1 s on 4 vCPUs (AMD EPYC).", "phonopy, phonon dispersion from given force constants (12 atoms): 1 s on 4 vCPUs (AMD EPYC).", "Together these used 22 vCPU-hours."]}}